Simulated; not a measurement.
{"formula": "Ni4Al3Si", "space_group": "R3", "property": "Bader charges", "method": {"name": "r²SCAN, with Bader's analysis of the density", "program": "our DFT code", "known_error": "In our tests on over 100 crystals, our DFT code's and VASP's mean charges of an element differed by 0.01 e in the median, and by about 0.3 e at most, in perchlorates, where our DFT code's match a calculation with all the electrons."}, "notes": ["Sites are numbered by element in the order of the structure's list, and are given only where an element's atoms differ by 0.05 e or more.", "A Bader charge is not an oxidation state: in a salt it's usually smaller, and in an alloy it also counts how the atoms share the space.", "Our own script averages the atoms' charges, and gives any maximum of the density on a bond between two like atoms of a non-metal or metalloid to those atoms.", "Electrons between the atoms, as in an electride, count as an atom's unless the density has a maximum there."], "caution": "The crystal's structure or ground state is in some doubt; see the notes after the results.", "structure": {"cell": {"a": 6.468, "c": 7.753}, "sites": [["Ni", "3a", 0, 0, 0], ["Ni", "9b", 0.0339, 0.2638, 0.485], ["Al", "9b", 0.1077, 0.7075, 0.9112], ["Si", "3a", 0, 0, 0.7063]], "relaxed_in": "r²SCAN", "starting_structure": "a calculated one, made by putting other elements into a structure from the Materials Project or the Crystallography Open Database and relaxing it with the learned potential PET-OMat"}, "values": {"mean_charges_e": {"Ni": -1.48, "Al": 1.95, "Si": 0.07}, "charges_of_unlike_sites_e": {"Ni1": -1.69, "Ni2": -1.4}, "mean_basin_volumes_Å3": {"Ni": 16.1, "Al": 5.5, "Si": 12.9}}, "ground_state": {"method": "r²SCAN", "program": "our DFT code", "energy_above_hull_meV_per_atom": 0, "magnetic_order": "none"}, "notes_on_the_results": {"notes": ["The remaining notes are on the crystal's structure and ground state.", "Learned potentials relaxed some other structures of this formula and put them higher, and DFT didn't calculate them, so one may still be lower."]}, "run_times": {"this_property": ["Our DFT code, r²SCAN single point with Bader charges (8 atoms, 1,024 k-points): 47 s on 4 vCPUs (AMD EPYC)."]}}